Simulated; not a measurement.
{"formula": "Sr2Ge3O8", "space_group": "C2/m", "property": "point defect", "of": {"defect": "N on O's site", "site": ["O", "4i", 0.0936, 0, 0.3969]}, "method": {"name": "r²SCAN supercell at one k-point, searched from several starting structures in PBEsol, corrected for its size, and set against HSE06's band edges", "program": "VASP 6.6.1, with our DFT code for the band edges and the permittivity, and pydefect 0.10.1 for the correction", "known_error": "Twenty-four acceptors' levels were 0.26 eV from measured ones on average, and mostly too deep; formation energies were 0.5 eV off for Schottky and Frenkel pairs, nearly all in halides, and a like calculation of neutral oxygen vacancies was 0.8 eV off."}, "notes": ["The remaining notes are on the crystal's structure and ground state.", "The gap in r²SCAN is typically 20 to 30% too narrow, by our tests."], "caution": "Some of these results are doubtful; see the notes after them.", "structure": {"cell": {"a": 11.768, "b": 5.973, "c": 4.969, "beta": 109.83}, "sites": [["Sr", "4i", 0.2778, 0, 0.8312], ["Ge", "2a", 0, 0, 0], ["Ge", "4h", 0, 0.2639, 0.5], ["O", "4i", 0.0936, 0, 0.3969], ["O", "4i", 0.3983, 0, 0.5256], ["O", "8j", 0.0904, 0.218, 0.8828]], "relaxed_in": "r²SCAN", "starting_structure": "a calculated one from the Alexandria database"}, "values": {"host_band_gap_eV": 4.67, "stable_charges": [1, 0, -1], "transition_levels": [{"charges": "+1/0", "above_valence_band_eV": 0.58, "below_conduction_band_eV": 4.08}, {"charges": "0/-1", "above_valence_band_eV": 2.06, "below_conduction_band_eV": 2.61}], "formation_energy_with_fermi_level_at_valence_band_top_eV": {"+1": 2.57, "0": 3.15, "-1": 5.21}, "formation_energy_with_fermi_level_in_mid_gap_eV": 2.88, "growth_for_these_energies": {"favours_the_defect": "most", "chemical_potentials_from_elements_at_0_K_eV": {"N": -1.03, "O": -2.74}, "in_equilibrium_with": ["the phases into which the crystal would decompose, in its place", "elemental Ge", "N₂ gas at 1000 K and 1 bar", "solid SrGeO₃ from the Materials Project", "solid SrGe₄O₉ from the Materials Project"]}, "unpaired_electrons": {"+1": 0, "0": 1, "-1": 0}, "capture_of_a_carrier": {"charge_before": 0, "captures": "electron", "zero_phonon_line_eV": 2.61, "relaxation_energy_eV": 1.08, "mean_phonon_energy_meV": 68, "huang_rhys_factor": 15.9, "classical_barrier_to_nonradiative_capture_eV": 0.53, "emission_peak_if_radiative_eV": 1.52, "emission_width_at_300_K_eV": 0.69}}, "ground_state": {"method": "r²SCAN", "program": "our DFT code", "energy_above_hull_meV_per_atom": 51, "magnetic_order": "none"}, "notes_on_the_results": {"notes": ["Charges from +1 to −1 were calculated, in a supercell of 78 atoms whose images lie 9.9 Å apart. There, at one mean-value k-point, away from Γ, VASP relaxed eleven defect structures with PBEsol, and then, with r²SCAN, the best at each charge that the defect held. A relaxation stops, often at its first step in the second functional, once it is predicted to gain under 4 meV more in the first or 8 meV in the second, and that gain is counted. One that runs out of steps may have up to 50 meV left. The size correction (after Kumagai and Oba) uses a static permittivity of 8.1 to 15.4 by axis. Of three sites it is on the one that is lowest at a charge of −1, by 0.51 and 0.52 eV in PBEsol. Its other charges were started only there, and on another site its levels may differ.", "Aligned by the mean electrostatic potential, HSE06's valence-band top lies 0.86 eV below r²SCAN's, and its conduction-band bottom 0.32 eV above r²SCAN's, whose gap is 3.49 eV with the supercell's settings. Unless it is said below, a deep level stays put while those edges move, so its depth changes by that edge's shift.", "At a charge of −1, it has 3 Ge at 1.88 to 1.98 Å and 1 Sr at 2.48 Å, where O had 3 Ge at 1.91 to 2.08 Å and 1 Sr at 2.49 Å. At a charge of 0, with one unpaired electron and 65% of the atoms' spin on one N, it has 3 Ge at 1.91 to 2.03 Å and 1 Sr at 2.57 Å, where O had 3 Ge at 1.91 to 2.08 Å and 1 Sr at 2.49 Å. At a charge of +1, it has 1 O at 1.70 Å and 3 Ge at 1.92 to 2.12 Å, where O had 3 Ge at 1.91 to 2.08 Å and 1 Sr at 2.49 Å (of which 1 Sr is now 2.78 Å away), and lies 0.4 Å off the site.", "These energies put the crystal 51 meV per atom above its competing phases of other formulas, so it is taken as level with them, which narrows the chemical potentials' range or fixes them.", "At a charge of 0 the defect can capture an electron from the conduction-band bottom, which frees 2.61 eV. The atoms then move, by 1.8 amu^½ Å in mass-weighted distance, and give 1.08 eV to phonons, so the emission peaks at 1.52 eV. Of that relaxation, 0.38 eV is the correction for the cell's size, mostly for the ions' polarisation beyond it. The motion and its forces are only those within the cell. By the forces that set off that motion, the phonons' mean energy is 68 meV, and so the Huang–Rhys factor is 16. That makes the band 0.64 eV wide at half its height in the cold, and 0.69 eV at 300 K. The two states' parabolas cross 0.53 eV up, which is the classical barrier to capture without light. Any error in HSE06's gap passes into these energies. Stiff modes rule the phonons' mean energy, so the Huang–Rhys factor is a lower bound. In our tests in GaN, this method's emission peaks were 0.15 to 0.9 eV too low.", "N₂ and O₂ are taken as no richer than at 1000 K and 1 bar, and all else is at 0 K. No growth is in equilibrium with so unstable a crystal. Its own atoms' chemical potentials are on average 0.05 eV higher than those that are used, and one element's may be many times that, which would shift the formation energies, but not the levels.", "The level (+1/0) lies inside r²SCAN's own valence band, and would leave the gap if it moved with that edge to HSE06's. By this method, the last hole at a charge of +1 is bound hardly more deeply, if at all, than one that traps itself in the perfect crystal, which gains 0.87 eV with its self-interaction avoided. So it may belong or pass to the host, and that charge may not be stable. Only the nearest neighbours are listed, so longer bonds may be left out. HSE06 often makes so wide a gap too narrow, by a few tenths of an eV or, in the widest, by over 2 eV, so levels may lie further from one edge or both than is given, and one just inside the true gap may be missed. The edges' error also passes into the formation energies of charged states, and of those with a shallow or localised carrier."]}, "run_times": {"this_property": ["Our DFT code, r²SCAN single point (13 atoms, 60 k-points): 10 s on 4 vCPUs (Intel Xeon).", "Our DFT code, HSE06 single point with band energies (13 atoms, 32 k-points, bands at 2 k-points): 39 s on 16 vCPUs (Intel Xeon).", "Our DFT code, r²SCAN single point with band energies (13 atoms, 135 k-points, bands at 4 k-points): 15 s on 4 vCPUs (Intel Xeon).", "Our DFT code, r²SCAN DFPT Γ-point phonons, permittivity and Born charges with their ground state (13 atoms, 60 k-points, further k-points of its own for the field's response): 25 s on 16 vCPUs (AMD EPYC).", "pydefect, finite-size charge corrections, 12 runs: 2 s each on 4 vCPUs (Intel Xeon), summing to 24 s.", "Its runs, timed or not, include those on the perfect crystal, and any on an element, but not those behind its hull of competing phases."]}}